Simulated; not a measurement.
{"formula": "Cu3N", "space_group": "Pm-3m", "property": "Seebeck coefficient against doping and temperature", "of": {"carriers": "holes"}, "method": {"name": "Boltzmann equation at a constant relaxation time, on HSE06's bands with spin–orbit coupling, as our own script fitted them to its levels and r²SCAN's", "program": "The DFT code and BoltzTraP2 26.3.1", "known_error": "In our tests on 16 doped crystals with gaps under 1 eV in r²SCAN, it missed 66 measured coefficients by 20 μV/K in the median, and nine in ten by under 70."}, "notes": ["BoltzTraP2 interpolated the bands from 168 k-points that symmetry leaves distinct, and misses further points near the edges by about 2 meV.", "Each mass is that of one parabolic band with as many holes and the same conductivity or Seebeck coefficient. Those are of the holes alone, and count the undoped crystal's own among them.", "While one sign of carrier conducts, the coefficient depends on how the relaxation time changes with energy, and not on its length. The second set of values has scattering in proportion to the density of states, which in doped crystals missed measurements by more, nearly always falling short, and sometimes had the wrong sign.", "Doping only moves the Fermi level in the static crystal's bands, which is crude at 10²¹ per cm³. Phonon drag and polarons are left out, and whether the crystal can be so doped or so heated isn't calculated."], "caution": "Some of these results are doubtful; see the notes after them.", "values": {"net_doping_per_cm3": [1e+18, 1e+19, 1e+20, 1e+21], "seebeck_coefficient_microvolt_per_K": {"300 K": [374, 205, 142, 58], "600 K": [588, 401, 243, 106], "900 K": [-2, 471, 308, 144]}, "seebeck_coefficient_with_scattering_by_density_of_states_microvolt_per_K": {"300 K": [281, 92, -2, 35], "600 K": [415, 224, 74, 60], "900 K": [-131, 295, 150, 81]}, "conductivity_over_relaxation_time_1e18_per_ohm_m_s": {"300 K": [0.06, 0.52, 3.3, 30], "600 K": [0.037, 0.36, 3.2, 29], "900 K": [0.085, 0.32, 3.0, 28]}, "undoped_seebeck_coefficient_microvolt_per_K": {"600 K": -440, "900 K": -334}, "undoped_seebeck_coefficient_with_scattering_by_density_of_states_microvolt_per_K": {"600 K": -330, "900 K": -374}, "undoped_conductivity_over_relaxation_time_1e18_per_ohm_m_s": {"600 K": 0.004, "900 K": 0.1}, "undoped_carriers_of_each_sign_per_cm3": {"600 K": 2.6e+16, "900 K": 7.1e+17}, "fermi_level_below_the_valence_band_top_eV": {"300 K": [-0.05, 0.02, 0.11, 0.28], "600 K": [-0.19, -0.07, 0.07, 0.27], "900 K": [-0.34, -0.19, 0.0, 0.24]}, "conductivity_mass_in_electron_masses": {"300 K": [0.47, 0.55, 0.87, 0.94], "600 K": [0.77, 0.79, 0.89, 0.97], "900 K": [0.9, 0.9, 0.93, 1.0]}, "seebeck_mass_in_electron_masses": {"300 K": [0.39, 0.47, 1.2, 2.0], "600 K": [1.1, 1.1, 1.5, 1.9], "900 K": [1.6, 1.6, 1.7, 1.9]}, "highest_power_factor_over_relaxation_time_1e10_W_per_m_K2_s": {"300 K": 12, "600 K": 33, "900 K": 59}, "doping_at_that_power_factor_per_cm3": {"300 K": 5e+20, "600 K": 7e+20, "900 K": 1e+21}, "seebeck_coefficient_at_that_power_factor_microvolt_per_K": {"300 K": 87, "600 K": 124, "900 K": 144}, "with_a_coefficient_of_at_least_100_microvolt_per_K": {"highest_power_factor_over_relaxation_time_1e10_W_per_m_K2_s": {"300 K": 11}, "doping_at_that_power_factor_per_cm3": {"300 K": 4e+20}, "seebeck_coefficient_at_that_power_factor_microvolt_per_K": {"300 K": 101}}, "gap_of_these_bands_eV": 0.76}, "structure": {"cell": {"a": 3.788}, "sites": [["Cu", "3c", 0, 0.5, 0.5], ["N", "1b", 0.5, 0.5, 0.5]], "relaxed_in": "r²SCAN", "starting_structure": "a measured one from the Crystallography Open Database"}, "ground_state": {"method": "r²SCAN", "program": "dft", "energy_above_hull_meV_per_atom": 242, "magnetic_order": "none"}, "notes_on_the_results": {"notes": ["The bands are r²SCAN's, corrected by a fit to HSE06's own levels at 58 k-points. Near the edges the fit misses a point that is left out of it by about 6 meV, on average.", "The bands have a gap of 0.76 eV, against a gap of 0.16 eV in r²SCAN with spin–orbit coupling.", "Within 0.3 eV of their top, the valence bands have maxima at R (one valley) and at R (one valley, shared by 2 bands, 0.15 eV lower). Valleys with a barrier of under 15 meV between them count as one.", "The undoped crystal's own electrons and holes change the coefficient by 10 μV/K or more up to 10¹⁹ per cm³ at 900 K, and the second set's often at heavier doping and lower temperature too. Those values, of which some even have their sign reversed, hang on the gap, and on giving electrons and holes the same relaxation time.", "The undoped values hang on the gap, and the coefficient above all on the assumption that electrons and holes have the same relaxation time. At 600 K they hold only for a perfect crystal, since a real one's defects can outnumber so few carriers. At 300 K the gap is too wide for the sums to give them.", "The highest power factor is sought among the dopings of 10¹⁷ to 10²¹ per cm³ that give the coefficient the carriers' own sign, and leave the Fermi level within 0.5 eV of the gap. At 900 K it is still rising at one of those limits. At 300 K its coefficient is under 100 μV/K in size, so the carriers' own conduction of heat would leave a poor thermoelectric.", "The remaining notes are on the crystal's structure and ground state.", "Learned potentials relaxed some other structures of this formula and put them higher, and DFT didn't calculate them, so one may still be lower.", "In r²SCAN, a gap as narrow as this crystal's is often half the real one, or less."]}, "run_times": {"this_property": ["r²SCAN+SOC single point with band energies, 7 runs (4 atoms, 500 k-points): from 7 s (bands at 10 k-points) to 14 s (bands at 75 k-points) on 4 vCPUs (AMD EPYC), summing to 68 s.", "Gaussian-process model of a hybrid's correction to the bands, 3 runs: 1 s each on 4 vCPUs (Intel Xeon), summing to 3 s.", "HSE06+SOC single point with band energies, 2 runs (4 atoms, 108 k-points, light settings): 30 s (bands at 28 k-points) and 33 s (bands at 20 k-points) on 16 vCPUs (AMD EPYC).", "BoltzTraP2, band interpolation and Boltzmann transport (4 atoms, 6 bands, 168 irreducible k-points): 14 s on 4 vCPUs (Intel Xeon).", "BoltzTraP2, band interpolation and search for valleys (4 atoms, 6 bands, 168 irreducible k-points): 14 s on 4 vCPUs (Intel Xeon).", "Together these used 23 vCPU-minutes."]}}